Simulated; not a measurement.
{"fragment": "Al(N(CH3)2)2(EtCp)", "formula": "AlC11H21N2", "abbreviations": {"EtCp": "ethylcyclopentadienyl, C7H9"}, "face": "IrAl(110)", "about": "Part of a network of reactions for the thermal atomic layer deposition of IrAl on itself. The slab was cut from the crystal at rev-vdW-DF2's lattice (a = 3.006 Å), and is 6.5 Å thick, with its lowest 50% of atoms held and Al and Ir outermost. In rev-vdW-DF2 it had the lowest surface energy, by only 1 to 3%, of 8 endings of 5 low-index faces that aren't polar, each in its smallest cell, at chemical potentials midway between those of the film's equilibria with its two neighbouring solids. In rev-vdW-DF2's tests of this slab with Cl, CO and an adatom, a finer k-mesh than the energies' moved an energy of adsorption by up to 0.04 eV (2.2%), a wider cell (where the site was the same) by 0.02 eV (1.0%), and more held layers by 0.08 eV (4.1%), where the percentages are of those energies' mean size.", "method": "Plane-wave PAW DFT. rev-vdW-DF2 made the structures and vibrations, from starts that learned potentials proposed, and r²SCAN+rVV10, optB88-vdW and RPBE are single points on those structures. optB88-vdW is close kin to rev-vdW-DF2, so their agreement shows little, and RPBE has no dispersion, so it binds large fragments too weakly. A star marks what is adsorbed. Each fragment is alone in its cell on a clean face, where a film that grows is crowded and rough. Energies are electronic, with no zero-point energy unless they say so. The slab is Al56Ir56, with its lowest 56 atoms held, in a cell of 1.79 nm² by 25 Å, with a dipole correction. Its k-mesh is 2×2 shifted for structures and 2×2 shifted for energies, which are extrapolated from a Gaussian smearing of 0.2 eV. Each energy had a search for lower electronic states. rev-vdW-DF2's also tested for a magnet, and the other methods have spin only where it found one. Free molecules and solids were relaxed in rev-vdW-DF2 too, in cells and meshes of their own, and each method has one cutoff for them and the slab. Atoms count as bonded within 1.22 times the sum of their covalent radii plus 0.1 Å, and hollows of different stacking aren't told apart. Wavenumbers are with the slab held still, so by the reduced mass the stretch of a bond to one of its atoms is too low, by up to about half where that atom is much the lighter.", "search": "The learned potential PET-MAD relaxed 112 starts, which were made by docking it at random sites. It then tried 96 changes to the lowest. Another learned potential relaxed 144 more starts. DFT relaxed 3 of the proposed structures.", "known_errors": ["Against 9 binding energies of H, O and small molecules on Ru, Rh and Ir, derived from measurements, the mean absolute error was 0.33 eV (29% of the mean size) in rev-vdW-DF2, 0.49 (43%) in r²SCAN+rVV10, 0.33 (29%) in optB88-vdW and 0.29 (25%) in RPBE. In rev-vdW-DF2, all of them were too strong. RPBE's error is mostly that of NH₃ and two alkanes, which it binds too weakly or not at all. In rev-vdW-DF2, 7 differences between them of over 0.2 eV (0.61 on average) were 25% off, and 100% had the right sign. So rev-vdW-DF2 missed our pass mark (0.2 eV and 25%, with differences under 50% off and 85% right in sign). Trends between faces are barely tested. No measured case had a halogen, a precursor or a large ligand, or was on Mo or a compound.", "In all 26 whole reactions that were checked against tabulated enthalpies (of metal halides, carbonyls and RuO₄), all four methods put the way from the gaseous precursor to the film too far uphill, by a mean 1.6 to 1.9 eV a molecule (47% to 57% of the mean size). Their spread doesn't show this error, and how it's shared among the steps is unknown.", "A random 75 early fragments were searched again, about three times as hard and from another seed. In rev-vdW-DF2 that found a state over 0.1 eV lower (3% of a mean formation energy) in 6 of them, by at most 0.8 eV. The larger ones among them had had about 50 to 65 starts on PET-MAD, where later ones have 112."], "first_starts_that_became_something_else_on_PET-MAD": {"Al(N(CH3)2)2* + (EtCp)*": 7}, "adsorption_energy_eV": {"reaction": "Al(N(CH3)2)2(EtCp)(g) → Al(N(CH3)2)2(EtCp)*", "rev-vdW-DF2": -3.6, "r²SCAN+rVV10": -4.18, "optB88-vdW": -3.36, "RPBE": -1.0, "range": "3.18 eV, 105% of their mean size (0.82 eV without RPBE)", "signs": "agree"}, "formation_energy_eV": {"reaction": "Al(solid) + 11 CH4(g) + 2 NH3(g) → Al(N(CH3)2)2(EtCp)* + 14.5 H2(g)", "rev-vdW-DF2": 6.72, "r²SCAN+rVV10": 7.52, "optB88-vdW": 6.63, "RPBE": 11.48, "range": "4.85 eV, 60% of their mean size (0.89 eV without RPBE)", "signs": "agree"}, "desorption": {"about": "Whole, by detailed balance with an ideal gas, assuming that every collision sticks with no barrier, on 15 sites a nm². It may react sooner. The adsorbate's atoms vibrate harmonically on a rigid slab, with imaginary modes and those under 50 cm⁻¹ raised to that, which understates the entropy of what is loosely bound.", "°C": [200, 300, 400], "rev-vdW-DF2_zero_point_change_on_adsorbing_eV": 0.01, "free_energy_of_adsorption_at_10_Pa_eV": {"rev-vdW-DF2": [-1.88, -1.52, -1.17], "r²SCAN+rVV10": [-2.47, -2.11, -1.75], "optB88-vdW": [-1.64, -1.28, -0.93]}, "log10_rate_constant_per_s": {"rev-vdW-DF2": [-16.3, -9.7, -5.1], "r²SCAN+rVV10": [-22.6, -14.8, -9.5], "optB88-vdW": [-13.8, -7.6, -3.3], "range": [8.8, 7.2, 6.2]}, "unbound_at_this_structure_or_too_weakly_bound_for_a_rate_in": ["RPBE"]}, "in_rev-vdW-DF2": {"bonded": "Al to 1 Al and 2 Ir; C to 1 Ir (×4); C to 1 Al; N to 1 Ir", "bonds_to_the_slab_Å": {"Al1–Ir(s)": [2.49, 2.96], "Al1–Al(s)": [2.65], "C9–Ir(s)": [2.26], "C10–Ir(s)": [2.21], "C12–Al(s)": [2.27], "C14–Ir(s)": [2.18], "C16–Ir(s)": [2.23], "N22–Ir(s)": [2.27]}, "own_bonds_Å": {"C2–C6": 1.53, "C6–C9": 1.52, "C9–C10": 1.45, "Al1–C12": 2.18, "C10–C12": 1.52, "C12–C14": 1.52, "C9–C16": 1.51, "C14–C16": 1.45, "Al1–N22": 1.95, "C18–N22": 1.48, "N22–C23": 1.48, "Al1–N31": 1.82, "C27–N31": 1.45, "N31–C32": 1.45}, "bader_charge_e": -0.17, "bader_charges_e": {"Al1": 2.29, "C2": 0.01, "C6": 0.04, "C9": -0.13, "C10": -0.13, "C12": -0.7, "C14": -0.12, "C16": -0.18, "C18": 0.32, "N22": -1.2, "C23": 0.29, "C27": 0.35, "N31": -1.38, "C32": 0.35}, "work_function_eV": {"clean": 5.18, "with_it": 4.33}, "d_band_centre_of_the_bonded_atoms_when_clean_eV": -1.7, "largest_move_of_a_slab_atom_Å": 0.17, "wavenumbers_cm-1": "50 67 74 82 97 107 118 135 155 172 185 190 204 207 231 240 245 255 277 284 289 293 309 320 355 370 396 408 444 476 527 562 582 601 622 753 765 826 857 889 900 929 947 960 963 971 996 1012 1028 1050 1052 1058 1061 1075 1094 1106 1118 1125 1146 1156 1171 1187 1237 1240 1249 1290 1321 1349 1366 1380 1389 1393 1409 1413 1418 1419 1423 1426 1432 1434 1444 1447 1448 1465 2826 2831 2850 2854 2863 2867 2876 2887 2896 2908 2937 2941 2952 2963 2973 2980 3015 3044 3055 3065 3076", "poses_and_their_eV_above_it_on_the_structures_mesh": [["Al to 1 Al and 2 Ir; C to 1 Ir (×4); C to 1 Al; N to 1 Ir", 0.0], ["Al to 1 Al and 2 Ir; C to 1 Ir (×4); N to 1 Ir (×2)", 0.15]], "structure_Å": "Al1 0.00 0.00 2.03; C2 4.94 -2.85 3.30; H3 5.80 -3.31 3.82; H4 5.35 -2.27 2.46; H5 4.47 -2.14 3.99; C6 3.96 -3.92 2.85; H7 4.50 -4.75 2.35; H8 3.49 -4.38 3.74; C9 2.81 -3.44 1.98; C10 2.34 -2.06 1.98; H11 2.94 -1.29 2.46; C12 0.84 -2.01 2.19; H13 0.64 -1.79 3.26; C14 0.41 -3.45 1.95; H15 -0.49 -3.83 2.45; C16 1.58 -4.31 1.90; H17 1.59 -5.29 2.38; C18 -2.41 -1.62 2.90; H19 -1.88 -2.53 2.58; H20 -3.48 -1.77 2.68; H21 -2.28 -1.50 3.99; N22 -1.90 -0.43 2.18; C23 -2.62 0.72 2.75; H24 -2.24 1.68 2.36; H25 -3.71 0.68 2.53; H26 -2.49 0.74 3.85; C27 0.20 0.38 4.87; H28 -0.40 -0.55 4.82; H29 -0.43 1.14 5.38; H30 1.06 0.18 5.53; N31 0.62 0.80 3.55; C32 1.45 1.99 3.62; H33 0.90 2.86 4.05; H34 2.34 1.82 4.26; H35 1.81 2.28 2.62; Al(s) 0.52 -1.59 -0.02; Ir(s) -1.97 -0.70 -0.07; Ir(s) 0.53 1.01 -0.18; Ir(s) 3.00 -2.51 -0.08; Ir(s) 0.58 -4.20 -0.10"}, "notes_on_the_results": {"doubts": ["It has a ring that lies on the slab, and holds its Al by only one carbon, so it's well on the way to splitting."]}, "run_times": ["a search for a fragment's poses with the learned potential PET-MAD (147 atoms): 3,799 s on 16 vCPUs (Intel Xeon).", "relaxations with a learned potential, and not DFT (147 atoms): 54 s on one shared H100.", "rev-vdW-DF2 relaxation of a slab, 4 runs (112 to 147 atoms): 81 to 258 s each on 16 vCPUs (AMD EPYC).", "rev-vdW-DF2 single point on a slab, with a search for lower electronic states, 3 runs (112 to 147 atoms): 57 to 543 s each on 16 vCPUs (AMD EPYC).", "r²SCAN+rVV10 single point on a slab, with a search for lower electronic states, 2 runs (112 to 147 atoms): 185 to 245 s each on 16 vCPUs (AMD EPYC).", "optB88-vdW single point on a slab, with a search for lower electronic states, 2 runs (112 to 147 atoms): 72 to 75 s each on 16 vCPUs (AMD EPYC).", "RPBE single point on a slab, with a search for lower electronic states, 2 runs (112 to 147 atoms): 44 to 50 s each on 16 vCPUs (AMD EPYC).", "rev-vdW-DF2 force constants of an adsorbate by finite differences in the DFT code, 6 runs (147 atoms): 923 to 2,253 s each on 16 vCPUs (AMD EPYC, Intel Xeon)."]}